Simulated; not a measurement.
{"formula": "CuSbTeO6", "space_group": "P-31c", "property": "magnetic ground state among collinear orders", "method": {"name": "r²SCAN+U (U = 3 eV on Cu)", "program": "dft", "known_error": "It can choose the wrong order, or give one to a crystal that really has none, and on three antiferromagnets of divalent Cu in our tests, r²SCAN with a U made the strongest coupling 1.3 to 1.9 times the measured one. Its competing phases and elements may have used any of our builds. Put on one zero, their energies agreed within 0.13 meV per atom in nine of ten, but about one magnetic run in fifty ended in another state."}, "notes": ["The values leave out spin–orbit coupling."], "caution": "Some of these results are doubtful; see the notes after them.", "values": {"magnetic_order": "none", "kind_of_order_is_decided_in_this_method": true, "net_moment_μB_per_formula_unit": 0.0}, "structure": {"cell": {"a": 5.21, "c": 9.455}, "sites": [["Cu", "2b", 0, 0, 0], ["Sb", "2c", "1/3", "2/3", 0.25], ["Te", "2d", "2/3", "1/3", 0.25], ["O", "12i", 0.0079, 0.3694, 0.6366]], "relaxed_in": "r²SCAN+U (U = 3 eV on Cu)", "starting_structure": "a calculated one from the Alexandria database"}, "ground_state": {"method": "r²SCAN+U", "program": "dft", "energy_above_hull_meV_per_atom": 104}, "notes_on_the_results": {"notes": ["No lower state came from starting with parallel spins.", "The crystal comes out as a metal with its U, which suits insulators: a U favours moments, and an order of charges or orbitals that would open a gap can be missed."]}}